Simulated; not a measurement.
{"formula": "Sr2Cu3Ge", "space_group": "Fmmm", "property": "orbital make-up of the electronic states", "method": {"name": "r²SCAN, with Löwdin's projections of the states", "program": "our DFT code", "known_error": "In our tests on 61 crystals, our DFT code and VASP agreed within 0.05 eV on a centre and 1 point on a share nine times in ten, but another choice of orbitals often changes a share by 10 to 60% of itself, and typically moves a centre by 0.1 eV, or by 0.3 for an early metal's d and 0.7 for a metal's p."}, "notes": ["Our DFT code projects the states on free atoms' orbitals, made orthogonal by Löwdin's method, and our own script averages over energy, so counts and shares are approximate.", "A shell's centre is the mean energy of the middle 80% of its filled states, over all its element's atoms, and its marks are the means around their 10% and 90% points. Its count includes its share of the bonds, so a formally empty shell has one too.", "Energies are from the Fermi level, and states are counted down to −12 eV, or −17 for Ge 4s and Ge 4p. A shell may have gaps between its marks, so its centre is a mean and needn't be a level. Weight in a distant band can pull a mark far out, and the centre too.", "Densities of states are of both spins, and are converged to about 5%, except beside narrow peaks and in dips. Those at the Fermi level are averaged over about 0.1 eV, so beside a steep edge they take in its tail.", "The rest of the states lies in shells that aren't named, such as most elements' outer s, or in no orbital, as between the atoms. Most metals' empty p shells aren't projected on, so their neighbours' counts and shares take in part of that weight.", "The empty d shell of Sr is projected on for the shares, and not for the counts.", "The d shell of Sr is wide enough to take in part of the neighbours' states, so its weight at the Fermi level can be too high."], "structure": {"cell": {"a": 8.497, "b": 8.635, "c": 14.826}, "sites": [["Sr", "8f", 0.25, 0.25, 0.25], ["Sr", "8h", 0, 0.2407, 0], ["Cu", "8i", 0, 0, 0.1682], ["Cu", "16n", 0.2464, 0, 0.4164], ["Ge", "8i", 0, 0, 0.3348]], "relaxed_in": "r²SCAN", "starting_structure": "a calculated one from the Alexandria database"}, "values": {"filled_shells": {"Cu 3d": {"electrons_per_atom": 9.8, "centre_eV": -2.82, "lower_mark_eV": -3.4, "upper_mark_eV": -2.1}, "Ge 4s": {"electrons_per_atom": 1.7, "centre_eV": -8.18, "lower_mark_eV": -8.9, "upper_mark_eV": -2.7}, "Ge 4p": {"electrons_per_atom": 3.9, "centre_eV": -1.97, "lower_mark_eV": -4.2, "upper_mark_eV": -0.3}}, "states_at_the_fermi_level_per_eV_per_atom": 0.44, "mean_states_per_eV_per_atom_in_ranges_from_the_fermi_level": {"−1.5 to 0 eV": 0.51, "−0.3 to 0 eV": 0.52, "0 to 0.3 eV": 0.31, "0 to 1.5 eV": 0.51}, "shares_at_the_fermi_level_percent": {"Ge 4p": 33, "Sr 4d": 29, "Cu 3d": 12, "Ge 4s": 1, "the rest": 25}, "states_at_the_fermi_level_per_eV_per_atom_of_its_element": {"Sr 4d": 0.38, "Cu 3d": 0.11, "Ge 4s": 0.038, "Ge 4p": 0.88}}, "ground_state": {"method": "r²SCAN", "program": "our DFT code", "energy_above_hull_meV_per_atom": 105, "magnetic_order": "none"}, "notes_on_the_results": {"notes": ["Within 1.5 eV of the Fermi level the density of states, per eV and atom and averaged over about 0.1 eV, is highest (0.78) at +1.45 eV. Within 1.5 eV of the Fermi level it is lowest (0.30) at +0.15 eV."]}, "run_times": {"this_property": ["Our DFT code, r²SCAN single point with density of states, 2 runs (12 atoms, 7×7×7 k-mesh, 12×12×12 k-mesh for the density of states): 48 to 93 s each on 16 vCPUs.", "Of these, the runs added for the analysis of the shells (methods run: r²SCAN) used 13 vCPU-minutes.", "Of these, the runs added for the analysis of the Fermi level (methods run: r²SCAN) used 25 vCPU-minutes.", "A calculation may also rest on runs that weren't added for it."]}}